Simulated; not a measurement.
{"material": "amorphous SiO₂/largely crystalline HfO₂ with an oxide layer of 50% Be and 50% Cs", "family": "dipole layers between amorphous silica and largely crystalline hafnia", "design": {"dopant": "Cs", "codopant": "Be", "share": 50}, "added_cations_1e14_per_cm2": {"Be": 3.63, "Cs": 3.63}, "method": "Learned potentials made this structure. NEP89 quenched the two films, and PET-MAD relaxed them, and then, with every mass set to 25 u, melted the middle of the stack at 5000 K, held it at 3200 K for 4.5 ps, cooled it to 1400 K in 9 ps and then to 100 K, and relaxed it. r²SCAN at 500 eV (PAW, Γ point, dipole correction) then relaxed it for up to 12 steps, towards 0.12 eV/Å. Atoms tagged 0 stayed where the potentials put them, and those tagged 2 moved as one body. The undoped stacks' and crystalline oxides' values were calculated beforehand in the DFT code, with the same PAW files. A threshold shift is the vacuum step of a blank, which is the same stack with a layer of HfO₂, less this stack's.", "check_against_measurements": "This method missed its check: for six elements, differences between mean shifts were 0.32 V off, where 0.25 was allowed and predicting no change gives 0.44. That supports a large change's direction, and not its size. The other quantities are unchecked. No measured shift was compared for Be. No measured shift was compared for Cs.", "limits": "There is no silicon channel, gate metal or fixed charge, and the layer was put at the interface by hand. The potentials have no explicit long-range electrostatics. PET-MAD's energies favour large dipoles more than r²SCAN's do, so it probably exaggerates differences between layers. The slab's free faces can set its gap. The melt's height is fixed by an assumed volume for each oxide, which the added thickness mostly repeats.", "note": "This is one small glass. Its step scatters from glass to glass by 0.6 to 1.2 V, depending on the layer, so only the mean of many is a prediction. A state's shares are as the DFT code divides it among the atoms, and another division would give other shares.", "zero_of_the_shifts": "The blank only adds HfO₂ to HfO₂, which should shift nothing, yet its vacuum step lies 0.26 ± 0.05 V from that of the stack with no layer, for an unknown cause. So the zero of these shifts is unsure by about that much, and those from the blank were mostly more negative than the measured ones.", "threshold_shift_of_all_cells_V": {"mean": -1.373, "standard_error": 0.101, "cells": 124, "mean_from_the_stack_with_no_layer": -1.105}, "r2SCAN": {"vacuum_step_hafnia_less_silica_eV": 2.18, "slab_gap_eV": 1.915, "highest_filled_state_shares": {"O": 0.95, "Si": 0.0, "Hf": 0.05, "Cs": 0.0, "Be": 0.0}, "lowest_empty_state_shares": {"O": 0.67, "Si": 0.31, "Hf": 0.0, "Cs": 0.02, "Be": 0.0}, "threshold_shift_V": -3.148, "largest_force_left_eV_per_angstrom": 0.116, "dopants": {"Be": {"effective_coordination_number": 2.98, "oxygen_bond_angstrom": 1.544, "share_of_its_oxygens_on_Si": 0.55, "share_of_its_oxygens_on_Hf": 0.45}, "Cs": {"effective_coordination_number": 6.92, "oxygen_bond_angstrom": 3.178, "share_of_its_oxygens_on_Si": 0.7, "share_of_its_oxygens_on_Hf": 0.36}}, "Si_O_Si_bridges": 43, "oxygens_on_one_Si": 9, "O_O_bonds": 0}, "structure_from_the_learned_potentials": {"cell_angstrom": [10.5, 10.5, 29.0], "elements": "O O O Si O O Si O O Si Si Si O O Si Si O Si O Si O Si Si Si O O Si O Si O O O Si Si O O Si O O Si O O Si O O O O O O O O O O Si O Si Si O O Si O O O O O O O O Si O O O O Hf Hf O O O O O O O O Hf Hf O O Hf O O O Hf O O O O Hf Hf O O O O Hf O Hf O O O Hf O Hf Hf O O O O O Hf Hf Hf O O O Hf Hf O O Hf O Hf O O O Hf O Hf O O O O Hf O Hf O Cs Cs O O Be O O Be Be O Cs O Be Cs", "tags": "01101111001111000100001000001101110101111011110100001100111001111000101021211221222121121211111111222211122221221211122112212211122222112112221111111111111111", "positions_angstrom": [[9.99, 1.163, 5.453], [6.92, 0.971, 11.154], [10.226, 5.722, 19.941], [6.334, 0.602, 7.243], [10.14, 8.5, 9.426], [9.613, 6.543, 10.878], [0.109, 5.29, 11.152], [10.306, 1.52, 13.051], [8.33, 4.993, 7.945], [7.31, 4.896, 9.209], [9.89, 2.681, 9.4], [6.272, 9.125, 9.367], [8.057, 2.732, 12.633], [10.331, 4.101, 10.034], [10.016, 8.405, 7.834], [2.273, 7.023, 7.063], [2.165, 5.665, 6.165], [9.023, 8.025, 10.527], [5.89, 4.426, 8.529], [10.462, 2.546, 6.242], [2.137, 4.033, 8.234], [7.879, 7.685, 6.02], [3.293, 1.907, 12.715], [8.198, 4.75, 6.329], [9.816, 9.944, 7.333], [5.176, 10.099, 6.691], [4.969, 8.501, 6.913], [7.59, 0.715, 6.224], [4.693, 4.276, 11.468], [7.535, 8.217, 9.786], [8.616, 7.689, 7.457], [4.502, 0.795, 12.399], [0.098, 4.726, 14.416], [9.065, 2.165, 13.885], [2.608, 6.528, 8.588], [6.008, 3.392, 11.046], [9.007, 10.452, 6.008], [2.783, 1.711, 14.197], [3.82, 4.485, 10.117], [7.331, 2.512, 11.216], [6.604, 9.709, 13.064], [3.49, 7.952, 6.468], [7.811, 8.546, 13.075], [8.458, 1.216, 15.009], [8.149, 3.018, 9.759], [3.947, 3.385, 12.574], [8.546, 9.016, 5.256], [0.104, 4.985, 12.726], [6.987, 0.029, 8.608], [0.841, 7.789, 7.112], [8.214, 6.169, 5.486], [1.482, 3.083, 5.881], [5.382, 9.547, 10.653], [5.833, 0.022, 11.903], [6.249, 7.796, 6.175], [5.566, 3.624, 7.13], [2.53, 5.131, 9.426], [8.874, 8.912, 11.853], [10.293, 1.482, 10.369], [2.477, 4.132, 6.649], [10.492, 2.224, 7.825], [5.128, 5.656, 12.11], [2.076, 1.865, 11.628], [1.044, 9.991, 11.66], [7.21, 5.749, 10.468], [5.664, 2.043, 7.443], [4.088, 3.887, 6.502], [4.992, 8.235, 8.502], [0.653, 0.992, 11.76], [6.736, 4.058, 6.082], [1.624, 5.624, 10.684], [9.41, 3.754, 5.899], [3.594, 0.515, 21.73], [9.321, 0.636, 19.562], [2.182, 5.772, 22.215], [10.325, 2.333, 19.867], [10.178, 9.225, 19.669], [8.802, 2.273, 23.695], [8.804, 9.269, 23.696], [2.43, 5.778, 20.154], [1.066, 0.522, 21.93], [6.318, 4.023, 21.93], [0.744, 9.273, 23.742], [6.48, 5.739, 18.313], [10.098, 0.521, 23.322], [2.789, 4.363, 18.071], [8.034, 7.148, 17.879], [2.182, 9.272, 22.216], [5.216, 3.832, 17.407], [8.803, 5.773, 23.697], [10.179, 6.09, 15.195], [9.128, 3.988, 19.592], [8.51, 1.271, 17.823], [10.494, 7.32, 18.055], [4.991, 5.784, 19.638], [5.083, 9.026, 19.411], [3.809, 7.626, 19.615], [6.566, 2.24, 18.33], [8.846, 7.516, 21.738], [3.552, 9.269, 23.688], [8.846, 0.517, 21.739], [0.744, 2.273, 23.743], [1.177, 9.056, 18.33], [2.345, 9.04, 20.015], [1.277, 5.761, 18.544], [6.318, 0.524, 21.93], [3.593, 4.019, 21.732], [1.065, 4.022, 21.927], [4.846, 7.522, 23.317], [7.65, 5.813, 20.057], [7.434, 9.273, 22.223], [2.18, 2.273, 22.215], [7.79, 2.21, 20.057], [5.992, 2.272, 23.744], [2.535, 7.416, 18.014], [0.623, 8.97, 16.271], [7.712, 4.056, 18.095], [4.845, 0.521, 23.316], [10.098, 4.021, 23.321], [1.39, 2.459, 18.376], [0.774, 0.563, 18.218], [1.067, 7.521, 21.929], [6.319, 7.523, 21.932], [3.968, 3.994, 19.754], [4.846, 4.021, 23.316], [5.992, 5.771, 23.744], [7.721, 9.21, 19.845], [9.077, 7.44, 19.633], [6.014, 0.453, 17.579], [7.432, 2.273, 22.222], [3.551, 2.27, 23.686], [3.553, 5.773, 23.687], [0.746, 5.771, 23.742], [10.098, 7.521, 23.321], [8.273, 9.478, 16.788], [9.487, 7.925, 16.179], [3.595, 7.517, 21.731], [2.458, 2.548, 19.998], [0.168, 4.064, 18.068], [8.843, 4.02, 21.739], [7.433, 5.772, 22.224], [5.992, 9.274, 23.743], [6.595, 9.067, 18.127], [5.604, 7.34, 17.442], [1.489, 7.935, 13.362], [2.453, 10.298, 9.204], [5.23, 2.532, 19.719], [2.72, 2.411, 16.656], [3.707, 3.546, 17.116], [8.654, 8.392, 14.404], [1.486, 4.059, 14.865], [6.446, 6.284, 11.728], [8.427, 0.503, 16.427], [7.103, 7.168, 12.711], [3.798, 10.088, 15.882], [9.424, 3.595, 14.583], [2.218, 2.748, 15.189], [6.724, 4.989, 14.789]]}, "structure_after_r2SCAN": {"cell_angstrom": [10.5, 10.5, 29.0], "elements": "O O O Si O O Si O O Si Si Si O O Si Si O Si O Si O Si Si Si O O Si O Si O O O Si Si O O Si O O Si O O Si O O O O O O O O O O Si O Si Si O O Si O O O O O O O O Si O O O O Hf Hf O O O O O O O O Hf Hf O O Hf O O O Hf O O O O Hf Hf O O O O Hf O Hf O O O Hf O Hf Hf O O O O O Hf Hf Hf O O O Hf Hf O O Hf O Hf O O O Hf O Hf O O O O Hf O Hf O Cs Cs O O Be O O Be Be O Cs O Be Cs", "tags": "01101111001111000100001000001101110101111011110100001100111001111000101021211221222121121211111111222211122221221211122112212211122222112112221111111111111111", "positions_angstrom": [[9.99, 1.163, 5.453], [6.922, 1.057, 11.129], [10.442, 5.972, 19.635], [6.334, 0.602, 7.243], [10.145, 8.508, 9.419], [9.578, 6.569, 10.843], [0.086, 5.325, 11.111], [10.319, 1.634, 12.964], [8.33, 4.993, 7.945], [7.31, 4.896, 9.209], [9.867, 2.707, 9.382], [6.281, 9.125, 9.36], [8.134, 2.926, 12.511], [10.316, 4.132, 9.981], [10.016, 8.405, 7.834], [2.273, 7.023, 7.063], [2.165, 5.665, 6.165], [9.004, 8.057, 10.514], [5.89, 4.426, 8.529], [10.462, 2.546, 6.242], [2.137, 4.033, 8.234], [7.879, 7.685, 6.02], [3.22, 1.92, 12.588], [8.198, 4.75, 6.329], [9.816, 9.944, 7.333], [5.176, 10.099, 6.691], [4.969, 8.501, 6.913], [7.59, 0.715, 6.224], [4.65, 4.301, 11.453], [7.543, 8.208, 9.715], [8.616, 7.689, 7.457], [4.449, 0.839, 12.262], [0.195, 4.799, 14.343], [9.088, 2.31, 13.781], [2.608, 6.528, 8.588], [5.975, 3.44, 11.032], [9.007, 10.452, 6.008], [2.645, 1.668, 14.027], [3.804, 4.474, 10.08], [7.318, 2.599, 11.185], [6.579, 9.845, 13.058], [3.49, 7.952, 6.468], [7.739, 8.642, 12.989], [8.339, 1.357, 14.787], [8.109, 3.094, 9.704], [3.873, 3.402, 12.519], [8.546, 9.016, 5.256], [0.097, 5.007, 12.656], [6.987, 0.029, 8.608], [0.841, 7.789, 7.112], [8.214, 6.169, 5.486], [1.482, 3.083, 5.881], [5.416, 9.581, 10.637], [5.826, 0.106, 11.862], [6.249, 7.796, 6.175], [5.566, 3.624, 7.13], [2.518, 5.132, 9.42], [8.816, 9.02, 11.775], [10.211, 1.483, 10.329], [2.477, 4.132, 6.649], [10.492, 2.224, 7.825], [5.052, 5.705, 12.052], [2.044, 1.87, 11.451], [0.998, 10.006, 11.653], [7.178, 5.774, 10.444], [5.664, 2.043, 7.443], [4.088, 3.887, 6.502], [4.992, 8.235, 8.502], [0.617, 1.016, 11.706], [6.736, 4.058, 6.082], [1.601, 5.65, 10.643], [9.41, 3.754, 5.899], [3.786, 0.79, 21.418], [9.497, 0.912, 19.283], [2.373, 6.047, 21.903], [10.54, 2.584, 19.546], [10.361, 9.522, 19.341], [8.994, 2.548, 23.383], [8.996, 9.544, 23.384], [2.631, 6.044, 19.828], [1.258, 0.797, 21.618], [6.509, 4.298, 21.618], [0.936, 9.548, 23.43], [6.697, 5.996, 17.993], [10.29, 0.796, 23.01], [3.016, 4.612, 17.738], [8.286, 7.392, 17.612], [2.374, 9.547, 21.903], [5.466, 4.058, 16.998], [8.995, 6.048, 23.385], [10.35, 6.203, 15.055], [9.339, 4.249, 19.286], [8.741, 1.566, 17.537], [10.714, 7.587, 17.796], [5.171, 6.066, 19.255], [5.216, 9.248, 18.911], [3.952, 7.878, 19.321], [6.788, 2.524, 17.982], [9.037, 7.791, 21.426], [3.744, 9.545, 23.376], [9.038, 0.792, 21.427], [0.936, 2.548, 23.431], [1.368, 9.337, 18.017], [2.515, 9.295, 19.691], [1.483, 6.011, 18.225], [6.51, 0.799, 21.618], [3.784, 4.294, 21.42], [1.256, 4.297, 21.615], [5.037, 7.797, 23.005], [7.85, 6.079, 19.744], [7.626, 9.548, 21.911], [2.372, 2.548, 21.903], [7.986, 2.497, 19.737], [6.184, 2.547, 23.431], [2.747, 7.67, 17.675], [0.805, 9.126, 15.919], [7.934, 4.329, 17.764], [5.037, 0.796, 23.003], [10.29, 4.296, 23.009], [1.596, 2.715, 18.08], [1.042, 0.822, 17.84], [1.259, 7.796, 21.617], [6.511, 7.798, 21.62], [4.163, 4.263, 19.464], [5.037, 4.297, 23.004], [6.184, 6.047, 23.432], [7.888, 9.452, 19.534], [9.301, 7.702, 19.37], [6.361, 0.695, 17.17], [7.624, 2.548, 21.91], [3.742, 2.545, 23.374], [3.744, 6.048, 23.375], [0.937, 6.046, 23.43], [10.29, 7.796, 23.009], [8.548, 9.713, 16.545], [9.654, 8.107, 15.985], [3.786, 7.793, 21.418], [2.663, 2.826, 19.686], [0.374, 4.321, 17.749], [9.035, 4.295, 21.427], [7.625, 6.048, 21.912], [6.184, 9.549, 23.431], [6.831, 9.276, 17.787], [5.949, 7.545, 16.945], [1.918, 7.934, 13.407], [2.481, 10.15, 9.326], [5.432, 2.819, 19.349], [3.006, 2.601, 16.391], [3.949, 3.783, 16.803], [8.552, 8.305, 14.284], [1.608, 4.133, 14.675], [6.34, 6.357, 11.622], [8.43, 0.733, 16.236], [6.934, 7.374, 12.479], [4.011, 10.269, 15.791], [9.517, 3.676, 14.549], [2.339, 2.826, 15.013], [6.958, 5.292, 14.639]]}, "run_times": ["melt and quench of 2 cells with the learned potential PET-MAD, 64 runs (158 atoms): 2,095 to 4,221 s each on 4 vCPUs (AMD EPYC, Intel Xeon).", "r²SCAN relaxation, 125 runs (158 atoms): 93 to 1,151 s each on 16 vCPUs (AMD EPYC, Intel Xeon).", "HSE06 single point, 4 runs (158 atoms): 336 to 896 s each on 16 vCPUs (AMD EPYC, Intel Xeon)."]}